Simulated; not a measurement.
{"formula": "La(CO3)F", "space_group": "P-62m", "property": "point defect", "of": {"defect": "interstitial H"}, "method": {"name": "r²SCAN supercell at one k-point, searched from several starting structures in PBEsol, corrected for its size, and set against HSE06's band edges", "program": "VASP 6.6.1, with our DFT code for the band edges and the permittivity, and pydefect 0.10.1 for the correction", "known_error": "This sort of defect wasn't checked systematically, but donors' levels deeper than 0.1 eV were 0.4 eV from measured ones on average, and anion vacancies' 0.6 eV; formation energies were 0.5 eV off for Schottky and Frenkel pairs, nearly all in halides, and a like calculation of neutral oxygen vacancies was 0.8 eV off."}, "notes": ["Charges from +1 to −1 were calculated, in a supercell of 108 atoms whose images lie 9.8 Å apart. There, at one mean-value k-point, away from Γ, VASP relaxed 13 defect structures with PBEsol, and then, with r²SCAN, the best at each charge that the defect held. A relaxation stops, often at its first step in the second functional, once it is predicted to gain under 4 meV more in the first or 8 meV in the second, and that gain is counted. One that runs out of steps may have up to 50 meV left. The size correction (after Kumagai and Oba) uses a static permittivity of 12.6 to 13.6 by axis.", "Only its likeliest places were calculated, so a lower one may have been missed. Only the nearest neighbours are listed, so longer bonds may be left out.", "The remaining notes are on the crystal's structure and ground state.", "The gap in r²SCAN is typically 20 to 30% too narrow, by our tests."], "caution": "Some of these results are doubtful; see the notes after them.", "structure": {"cell": {"a": 7.254, "c": 4.922}, "sites": [["La", "3f", 0.3271, 0, 0], ["C", "3g", 0.6015, 0, 0.5], ["O", "3g", 0.4231, 0, 0.5], ["O", "6i", 0.6853, 0, 0.2715], ["F", "1a", 0, 0, 0], ["F", "2c", "1/3", "2/3", 0]], "relaxed_in": "r²SCAN", "starting_structure": "a calculated one from the Materials Project"}, "values": {"stable_charges": null, "transition_levels": null, "formation_energy_with_fermi_level_at_valence_band_top_eV": null, "formation_energy_with_fermi_level_in_mid_gap_eV": null}, "ground_state": {"method": "r²SCAN", "program": "our DFT code", "energy_above_hull_meV_per_atom": 0, "magnetic_order": "none"}, "notes_on_the_results": {"notes": ["The band edges are HSE06's, by our DFT code, 6.8 eV apart. Aligned by the mean electrostatic potential, HSE06's valence-band top lies 0.85 eV below r²SCAN's, and its conduction-band bottom 1.06 eV above r²SCAN's, whose gap is 4.93 eV with the supercell's settings. Unless it is said below, a deep level stays put while those edges move, so its depth changes by that edge's shift.", "The defect's levels aren't settled, since at a charge of +1, 0 and −1 the whole cell rearranged. Started from the same rearrangement, the perfect supercell falls by 0.46 eV in PBEsol, so at the search's rough settings the crystal itself isn't stable.", "The study goes on without counting those runs of the defect, so none of the numbers below is settled. That leaves no calculated state at a charge of 0 and −1, though one there may be stable. It may lie far lower, so any formation energy below may be far too high, and any charge beyond those that were calculated is a guess. The perfect crystal itself may gain by the distortion that one of the defect's states sets off. As the Fermi level rises through the gap, the defect's charge goes from +1 to 0. (+1/0) isn't settled: at a charge of 0, a state that holds its electron may be missing. It isn't known whether the defect can turn negative.", "At a charge of +1, it has 1 O at 0.98 Å.", "Formation energy, not settled: 1.62 eV with the Fermi level in mid-gap (−1.80 eV at the valence-band top and 4.85 eV or less at the conduction-band bottom), under the conditions of growth that favour the defect most, with a chemical potential, counted from the element at 0 K, of −0.71 eV for H, in equilibrium with H₂ gas at 1000 K and 1 bar. Steam and other gaseous compounds are counted only as solids at 0 K, so in a crystal that hydrogen reduces easily the true energy is higher. Where the energy is below zero, the defect would form until it had moved the Fermi level. From H₂ gas at 1000 K and 1 bar, whatever else that would form, H⁺ costs −1.80 eV with the Fermi level at the valence-band top.", "At a charge of +1, 0 and −1 at least one starting structure didn't settle, or rearranged the whole cell, and is left out. Much of the conduction-band bottom lies on La, whose 4f levels r²SCAN misplaces, so the defect's levels are less sure than usual. Not every starting structure settled in the search for a distortion that traps an electron at a charge of +1, so a lower state at a charge of 0 may have been missed.", "These further numbers aren't settled. States at a charge of +1, 0 and −1 aren't counted, since the whole cell rearranged. If they are counted, then by r²SCAN's own states, at +1, 0 and −1, (+1/−1) lies 2.83 eV below the conduction-band bottom, the metastable (+1/0) lies 2.33 eV below the conduction-band bottom, the uncounted state at a charge of +1 misses being stable by 0.02 eV and the uncounted state at a charge of 0 misses being stable by 0.50 eV. A rearranged cell's energy may include the 0.46 eV that the perfect supercell gains too."]}, "run_times": {"this_property": ["Our DFT code, r²SCAN single point (18 atoms, 80 k-points): 11 s on 4 vCPUs (AMD EPYC).", "Our DFT code, HSE06 single point with band energies (18 atoms, 36 k-points, bands at 2 k-points): 55 s on 16 vCPUs (AMD EPYC).", "Our DFT code, r²SCAN single point with band energies (18 atoms, 96 k-points, bands at 4 k-points): 11 s on 4 vCPUs (AMD EPYC).", "Our DFT code, r²SCAN DFPT Γ-point phonons, permittivity and Born charges with their ground state (18 atoms, 80 k-points, further k-points of its own for the field's response): 50 s on 16 vCPUs (AMD EPYC).", "pydefect, finite-size charge corrections, 27 runs: 2 to 11 s each on 4 vCPUs, summing to 88 s.", "Its runs, timed or not, include those on the perfect crystal, and any on an element, but not those behind its hull of competing phases."]}}